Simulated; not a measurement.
{"formula": "Ba3SiBr2", "space_group": "Immm", "property": "relaxed structure and formation energy", "method": {"name": "r²SCAN+rVV10", "program": "dft"}, "notes": ["A learned potential took the relaxation's first steps, and DFT finished it. No distortion of lower symmetry was looked for, except any that an order of spins or orbitals brings, so the crystal may be unstable against one.", "The hull is built from a list of measured and predicted phases of these elements, in the same method. Most of those were relaxed by a learned potential and then loosely by DFT, which in a few left the potential's cell as it was.", "A label such as Ba1 counts that element's sites, in the structure's order.", "The formation energy is relative to bcc Ba, diamond Si and solid Br₂."], "caution": "Some of these results are doubtful; see the notes after them.", "structure": {"cell": {"a": 4.83, "b": 6.663, "c": 14.326}, "sites": [["Ba", "2a", 0, 0, 0], ["Ba", "4i", 0, 0, 0.3493], ["Si", "2d", 0.5, 0, 0.5], ["Br", "4j", 0.5, 0, 0.17]], "relaxed_in": "r²SCAN+rVV10", "before_relaxation": {"source": "a calculated one, made by putting other elements into a structure from the Materials Project or the Crystallography Open Database and relaxing it with the learned potential PET-OMat", "space_group": "Immm", "cell": {"a": 4.857, "b": 6.724, "c": 14.763}, "sites": [["Ba", "2a", 0, 0, 0], ["Ba", "4i", 0, 0, 0.3536], ["Si", "2d", 0.5, 0, 0.5], ["Br", "4j", 0.5, 0, 0.1688]]}}, "values": {"formation_energy_eV_per_atom": -1.524, "energy_above_hull_meV_per_atom": 0, "cohesive_energy_eV_per_atom": 3.93, "band_gap_eV": 0.0, "states_at_fermi_level_per_eV_per_atom": 0.1, "unenhanced_sommerfeld_coefficient_mJ_per_K2_per_mol_of_atoms": 0.25, "density_g_per_cm3": 4.32, "volume_Å3_per_atom": 38.42, "magnetic_order": "none", "dimensions_of_bonding": 3, "is_polar": false, "nearest_neighbours_Å": {"Ba–Si": 3.24, "Ba–Br": 3.34}, "neighbours": {"Ba1": "2 Si at 3.33 Å and 4 Br at 3.43 Å", "Ba2": "2 Si at 3.24 Å and 4 Br (2 at 3.34 and 2 at 3.53 Å)", "Si": "6 Ba (4 at 3.24 and 2 at 3.33 Å) [octahedron, angles 84 to 96°]", "Br": "6 Ba (2 at 3.34, 2 at 3.43 and 2 at 3.53 Å) [BrBa₆ octahedron, angles 86 to 93°]"}, "lowest_mixture_of_other_formulas": [{"formula": "BaBr2", "space_group": "Pnma", "share_of_atoms": 0.5, "formation_energy_eV_per_atom": -2.556, "structure_is_from": "the Materials Project"}, {"formula": "Ba2Si", "space_group": "Pnma", "share_of_atoms": 0.5, "formation_energy_eV_per_atom": -0.471, "structure_is_from": "the Materials Project"}], "energy_above_that_mixture_meV_per_atom": -10}, "notes_on_the_results": {"notes": ["The states at the Fermi level are averaged over about 0.1 eV. Its bands overlap so little that this average may be what gives it most of them, so they and the Sommerfeld coefficient are only rough.", "Through its 4 Br, Ba1 shares edges with 4 Ba, and corners with 12 Ba (Ba–Br–Ba 87 to 178°). Through its 4 Br, Ba2 shares edges with 5 Ba, and corners with 10 Ba (Ba–Br–Ba 86 to 178°). That count leaves out Si.", "Another structure of this formula, one built by analogy with a form of Ba₃SiI₂, in space group Fddd, lies 3 meV per atom below the crystal, which counts as a tie, and its volume is about 2% larger.", "No moments survive from a start with parallel spins.", "It has no gap, as the valence and conduction bands overlap, by at least 0.04 eV.", "Its bands, in r²SCAN+rVV10, touch or overlap only slightly, and that functional can close a real gap."], "on_the_method": {"known_error": "On compounds with a large volume per atom in our tests, it missed measured formation enthalpies by 0.06 eV per atom and volumes by 1.7% on average. Its competing phases and elements may have used any of our builds. Put on one zero, their energies agreed within 0.13 meV per atom in nine of ten, but about one magnetic run in fifty ended in another state."}}, "run_times": {"relaxation_and_ground_state": ["r²SCAN+rVV10 single point, 3 runs (6 atoms): from 5 s (48 k-points, spin-polarised) to 13 s (144 k-points, spin-polarised, light settings) on 4 vCPUs, summing to 23 s.", "r²SCAN+rVV10 relaxation, 2 runs (6 atoms): 33 s (200 k-points, 6 steps) and 38 s (432 k-points, 4 steps) on 4 vCPUs (Intel Xeon).", "r²SCAN+rVV10 single point with band energies, 2 runs (6 atoms, 192 k-points): 16 s (bands at 175 k-points) and 20 s (bands at 22 k-points) on 4 vCPUs (Intel Xeon).", "r²SCAN+rVV10 single point with band energies (6 atoms, 192 k-points, bands at 597 k-points): 15 s on 16 vCPUs (AMD EPYC).", "Together these used 13 vCPU-minutes."]}}